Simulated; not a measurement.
{"reaction": "Co(dmae)3 → Co(dmae)2 + dmae", "what": "Loss of dmae from tris(2-dimethylaminoethoxo)cobalt as a radical, in the gas", "ligands": {"dmae": "2-dimethylaminoethoxo"}, "about": "Each species is calculated as one uncharged molecule in vacuum, in its lowest form found, whatever its form in a real solid, liquid or vapour. Molecules are chosen to fill series, and some have never been made.", "series": ["Loss of dmae from M(dmae)3 as a radical, in the gas", "Loss of X from CoX3 as a radical, in the gas"], "method": {"program": "The DFT code, in Gaussian basis sets, with all electrons and scalar relativity (X2C).", "structures": "Shapes, conformers and spins were searched with the learned potential OrbMol-v2. The lowest few of each spin were then relaxed in PBE0-D3(BJ), which also gave the harmonic vibrations. That used x2c-TZVPPall on C and H, and the energies' basis on other atoms.", "energies": "Single points on those structures, each with a search for lower electronic states, in x2c-TZVPPall (quadruple zeta from K on) with added diffuse functions, and with no counterpoise correction. Open shells are unrestricted, and so is a singlet where that lowers it. Each species has the spin that is lowest in ωB97M-V, which is the main method. ωB97M(2) is a double hybrid. Its second-order term can fail badly for a partly filled d shell, above all in the first row.", "thermal_terms": "An ideal gas at 1 bar, of rigid rotors with PBE0-D3(BJ)'s unscaled harmonic vibrations. The entropy of modes under about 100 cm⁻¹ is damped by Grimme's formula. Only one conformer counts, so entropies and free energies of floppy molecules are rough. All the methods share these terms, and the spin–orbit shift.", "charges_and_bond_orders": "Intrinsic charges and spin populations come from the DFT code's own form of intrinsic atomic orbitals, and bond orders are Wiberg–Mayer indices in similar orbitals.", "spin_orbit_coupling": "Only degenerate radicals' first-order lowering is counted, from their PBE0 orbitals, or for a free atom from the DFT code's built-in PBE atom."}, "check_against_measurements": "This reaction counts as unchecked, as the check had too few cases like it. On 30 measured transition metals' bond enthalpies (nearly all to F, Cl or methyl, and none of them to Zr or Hf), ωB97M-V is off by a mean of 18 kJ/mol (4.8%), and passes the marks that were set beforehand.", "check_of_the_search": "Of 139 random reactions that were searched again, with 2.5 times the effort and other random starts, 0 of 263 species and 2 of 32 saddles came out over 4 kJ/mol lower. The largest fall in a barrier was 41 kJ/mol (13%). The reaction enthalpies moved by a mean of 0.1 kJ/mol (0.04%). That leaves out 1 whose repeat hadn't ended.", "doubts": ["Some of these results are doubtful; see the notes after them."], "products_less_reactants": {"enthalpy_at_298_K_kJ_per_mol": {"ωB97M-V": 152.6, "PBE0-D3(BJ)": 147.0, "r²SCAN-D4": 154.7, "ωB97M(2)": 159.1}, "agreement": "The 4 values agree on its sign. They span 12 kJ/mol, or 8% of ωB97M-V's.", "its_parts_kJ_per_mol": {"ωB97M-V electronic energy": 163.5, "spin–orbit shift": 0.0, "PBE0-D3(BJ) zero-point energy": -11.3, "heating to 298 K": 0.4}, "PBE0-D3(BJ)_entropy_at_298_K_J_per_mol_K": 201, "ωB97M-V_Gibbs_energy_at_1_bar_kJ_per_mol": {"298 K": 93, "500 K": 50, "700 K": 7}, "D3(BJ)_dispersion's_part_of_PBE0's_value_kJ_per_mol": 29.2}, "the_broken_bond_in_PBE0-D3(BJ)": {"ligand": "dmae", "binds": "by 1 of its 2 possible donor atoms", "distances_Å": {"Co–O": 1.92, "Co–N": 4.355}, "sum_of_those_bonds'_orders": 0.46, "relaxed_force_constant_N_per_m": 161, "ligand's_intrinsic_charge_e": -0.66, "ligand's_Bader_charge_e": -0.68, "electronic_energy_to_part_the_unrelaxed_fragments_kJ_per_mol": 226, "their_relaxation_afterwards_kJ_per_mol": {"the rest": -39, "the ligand": -28}}, "repeat_with_ωB97M-V's_structures": {"reaction": {"enthalpy_at_298_K_kJ_per_mol": {"ωB97M-V": 152.2, "PBE0-D3(BJ)": 146.9, "r²SCAN-D4": 155.4, "ωB97M(2)": 159.3}, "change_from_the_first_kJ_per_mol": {"ωB97M-V electronic energy": -0.1, "zero-point energy": -0.4}}}, "ceilings_on_the_rate": {"method": "A rough ceiling, as no path was searched: the equilibrium constant, times the rate at which the two products would rejoin if every collision of hard spheres 5 Å across did so, and at most kT/h. A barrier to rejoining, a change of spin or the need to line up makes the real rate lower, perhaps by powers of ten. It's the forward rate alone, in the high-pressure limit, so a small molecule at a reactor's pressure can be far slower, and a surface far faster. The rates aren't checked against measurements, and an error of 10 kJ/mol changes one 8-fold at 300 °C. The methods share their entropies, whose error can be tenfold too, and isn't in the spread.", "200 °C": {"log10_of_the_rate_per_s": {"ωB97M-V": 3.6, "PBE0-D3(BJ)": 4.2, "r²SCAN-D4": 3.3, "ωB97M(2)": 2.8}, "spread_across_methods_in_powers_of_ten": 1.3, "in_ωB97M-V": {"set_by": "the products' parting", "ΔH_kJ_per_mol": 151, "log10_of_the_prefactor_of_exp(−ΔH/RT)_per_s": 20.2}}, "300 °C": {"log10_of_the_rate_per_s": {"ωB97M-V": 6.5, "PBE0-D3(BJ)": 7.0, "r²SCAN-D4": 6.3, "ωB97M(2)": 5.9}, "spread_across_methods_in_powers_of_ten": 1.1, "in_ωB97M-V": {"set_by": "the products' parting", "ΔH_kJ_per_mol": 150, "log10_of_the_prefactor_of_exp(−ΔH/RT)_per_s": 20.2}}, "400 °C": {"log10_of_the_rate_per_s": {"ωB97M-V": 8.6, "PBE0-D3(BJ)": 9.0, "r²SCAN-D4": 8.4, "ωB97M(2)": 8.1}, "spread_across_methods_in_powers_of_ten": 0.9, "in_ωB97M-V": {"set_by": "the products' parting", "ΔH_kJ_per_mol": 149, "log10_of_the_prefactor_of_exp(−ΔH/RT)_per_s": 20.2}}}, "species": [{"species": "Co(dmae)3", "name": "tris(2-dimethylaminoethoxo)cobalt", "formula": "C12H30CoN3O3", "spin": "triplet", "⟨S²⟩_in_ωB97M-V": 2.025, "spins_tried": ["singlet", "triplet", "quintet"], "electronic_energies_of_other_low_spins_over_this_one_kJ_per_mol": {"quintet": {"ωB97M-V": 2.4, "PBE0-D3(BJ)": -12.8, "r²SCAN-D4": 1.7, "ωB97M(2)": 37.8}, "broken-symmetry singlet (a mixture of spins, with ⟨S²⟩ = 0.69 in ωB97M-V)": {"ωB97M-V": 23.0, "PBE0-D3(BJ)": 26.1, "r²SCAN-D4": 7.4, "ωB97M(2)": 9.9}}, "starts_relaxed": {"by the learned potential": 126, "by DFT, until clearly higher": 8}, "in_PBE0-D3(BJ)": {"bonds_to_the_centre": [{"ligand": "dmae", "count": 1, "binds": "by 2 of its 2 possible donor atoms", "distances_Å": {"Co–O": 1.829, "Co–N": 1.988}, "sum_of_those_bonds'_orders": 0.91, "ligand's_intrinsic_charge_e": -0.35}, {"ligand": "dmae", "count": 1, "binds": "by 1 of its 2 possible donor atoms", "distances_Å": {"Co–O": 1.92, "Co–N": 4.355}, "sum_of_those_bonds'_orders": 0.46, "relaxed_force_constant_N_per_m": 161, "ligand's_intrinsic_charge_e": -0.66}, {"ligand": "dmae", "count": 1, "binds": "by 2 of its 2 possible donor atoms", "distances_Å": {"Co–O": 1.824, "Co–N": 1.977}, "sum_of_those_bonds'_orders": 0.95, "ligand's_intrinsic_charge_e": -0.36}], "angles_degrees": {"N–Co–N": [169], "N–Co–O": [85, 87, 90, 91, 100], "O–Co–O": [107, 108, 145]}, "centre's_charge_e": {"intrinsic": 1.37, "Bader": 1.47}, "centre's_intrinsic_spin_population": 1.69, "dipole_moment_D": 1.81, "highest_filled_level_eV": -5.55, "orbital_gap_eV": 3.9, "zero_point_energy_kJ_per_mol": 1146.6, "entropy_at_298_K_J_per_mol_K": 650, "strongest_harmonic_infrared_bands_[cm⁻¹,km/mol]": [[1131, 166], [2932, 239], [2957, 218], [3009, 166], [3031, 248]], "atoms_Å": "Co 0.000 0.000 0.000; O 0.012 -1.021 1.517; C -1.009 -0.760 2.423; C -1.761 0.484 1.988; N -1.866 0.454 0.518; C -2.392 1.711 -0.005; C -2.716 -0.648 0.052; H -1.695 -1.618 2.499; H -0.607 -0.595 3.432; H -2.756 0.570 2.446; H -1.174 1.370 2.232; H -1.820 2.541 0.398; H -2.300 1.703 -1.090; H -3.444 1.824 0.277; H -2.710 -0.648 -1.036; H -3.739 -0.518 0.424; H -2.321 -1.598 0.406; O 0.869 1.660 0.418; C 0.625 2.919 -0.066; C 1.914 3.657 -0.403; N 2.638 3.107 -1.534; C 4.000 3.580 -1.570; C 1.973 3.367 -2.788; H 0.100 3.559 0.673; H -0.023 2.912 -0.960; H 1.687 4.730 -0.566; H 2.564 3.592 0.473; H 4.070 4.675 -1.704; H 4.537 3.108 -2.395; H 4.507 3.321 -0.639; H 1.891 4.448 -3.006; H 0.968 2.946 -2.783; H 2.529 2.900 -3.605; O -0.454 0.039 -1.766; C 0.582 -0.283 -2.643; C 1.905 -0.214 -1.907; N 1.711 -0.811 -0.570; C 1.545 -2.264 -0.640; C 2.824 -0.478 0.319; H 0.424 -1.282 -3.079; H 0.608 0.420 -3.487; H 2.716 -0.731 -2.437; H 2.191 0.826 -1.738; H 0.716 -2.513 -1.300; H 1.326 -2.638 0.358; H 2.460 -2.728 -1.025; H 2.881 0.605 0.399; H 2.621 -0.900 1.302; H 3.757 -0.892 -0.080"}}, {"species": "Co(dmae)2", "name": "bis(2-dimethylaminoethoxo)cobalt", "formula": "C8H20CoN2O2", "spin": "doublet", "⟨S²⟩_in_ωB97M-V": 0.777, "spins_tried": ["doublet", "quartet"], "electronic_energies_of_other_low_spins_over_this_one_kJ_per_mol": {"quartet": {"ωB97M-V": 21.4, "PBE0-D3(BJ)": 11.1, "r²SCAN-D4": 45.7, "ωB97M(2)": 68.8}}, "starts_relaxed": {"by the learned potential": 66, "by DFT, until clearly higher": 4}, "in_PBE0-D3(BJ)": {"bonds_to_the_centre": [{"ligand": "dmae", "count": 2, "binds": "by 2 of its 2 possible donor atoms", "distances_Å": {"Co–O": 1.822, "Co–N": 1.972}, "sum_of_those_bonds'_orders": 0.86, "ligand's_intrinsic_charge_e": -0.47}], "angles_degrees": {"N–Co–N": [179], "N–Co–O": [88, 92], "O–Co–O": [174]}, "centre's_charge_e": {"intrinsic": 0.93, "Bader": 1.05}, "centre's_intrinsic_spin_population": 0.96, "dipole_moment_D": 0.02, "highest_filled_level_eV": -5.16, "orbital_gap_eV": 4.97, "zero_point_energy_kJ_per_mol": 767.1, "entropy_at_298_K_J_per_mol_K": 496, "strongest_harmonic_infrared_bands_[cm⁻¹,km/mol]": [[1141, 298], [2934, 214], [2988, 139], [3009, 166], [3016, 304]], "atoms_Å": "Co 0.000 0.000 0.000; O 1.444 0.357 1.053; C 2.302 -0.719 1.214; C 2.216 -1.606 -0.012; N 0.792 -1.769 -0.363; C 0.636 -2.201 -1.751; C 0.133 -2.737 0.519; H 2.059 -1.300 2.120; H 3.343 -0.386 1.338; H 2.691 -1.093 -0.850; H 2.699 -2.585 0.118; H -0.425 -2.224 -1.991; H 1.083 -3.191 -1.900; H 1.125 -1.484 -2.408; H 0.255 -2.435 1.558; H -0.928 -2.757 0.278; H 0.564 -3.737 0.384; O -1.522 -0.422 -0.909; C -2.518 0.536 -0.816; C -1.877 1.895 -0.615; N -0.807 1.755 0.393; C -1.359 1.693 1.749; C 0.144 2.862 0.312; H -3.133 0.566 -1.727; H -3.214 0.320 0.013; H -1.394 2.196 -1.546; H -2.588 2.679 -0.321; H -1.855 2.637 2.007; H -0.544 1.503 2.445; H -2.081 0.881 1.820; H 0.957 2.675 1.010; H 0.555 2.911 -0.696; H -0.349 3.814 0.546"}}, {"species": "dmae", "name": "2-dimethylaminoethoxyl radical", "formula": "C4H10NO", "smiles": "CN(C)CC[O]", "spin": "doublet", "⟨S²⟩_in_ωB97M-V": 0.758}], "notes_on_the_results": {"doubts": ["The methods disagree on the spin of Co(dmae)3: the quintet is lower in PBE0-D3(BJ). Every value is for the triplet."]}, "run_times": ["search over shapes, conformers and spins, with the learned potential OrbMol-v2, 3 runs (16 to 49 atoms): 62 to 2,800 s each on 4 vCPUs (AMD EPYC).", "PBE0-D3(BJ) relaxations and vibrations, in the DFT code (49 atoms): 6,551 s on 32 vCPUs (AMD EPYC).", "single points in four functionals, with PBE0's charges and bond orders, in the DFT code, 4 runs (49 atoms): 464 to 765 s each on 32 vCPUs (AMD EPYC).", "PBE0-D3(BJ) relaxations and vibrations, in the DFT code (33 atoms): 2,570 s on 16 vCPUs (AMD EPYC).", "single points in four functionals, with PBE0's charges and bond orders, in the DFT code, 3 runs (33 atoms): 485 to 669 s each on 16 vCPUs (AMD EPYC).", "PBE0-D3(BJ) relaxations and vibrations, in the DFT code (16 atoms): 90 s on 4 vCPUs (AMD EPYC).", "single points in four functionals, with PBE0's charges and bond orders, in the DFT code, 2 runs (16 atoms): 97 to 119 s each on 4 vCPUs (AMD EPYC).", "PBE0-D3(BJ) single points of the two unrelaxed fragments, in the DFT code (33 atoms): 38 s on 16 vCPUs (AMD EPYC).", "ωB97M-V relaxation and vibrations, in the DFT code, 2 runs (33 to 49 atoms): 816 to 1,635 s each on 32 vCPUs (AMD EPYC, Intel Xeon).", "ωB97M-V relaxation and vibrations, in the DFT code (16 atoms): 351 s on 8 vCPUs (Intel Xeon)."]}